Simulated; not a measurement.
{"formula": "MgZrZnGa", "space_group": "Pmmm", "property": "relaxed structure and formation energy", "method": {"name": "r²SCAN", "program": "dft", "known_error": "On alloys and other crystals with few anions or none in our tests, it missed measured formation enthalpies by 0.05 eV per atom and volumes by 1.5% on average. Its competing phases and elements may have used one too. Put on one zero, their energies agreed within 0.13 meV per atom in nine of ten, but about one magnetic run in fifty ended in another state."}, "notes": ["A learned potential took the relaxation's first steps, and DFT finished it. No distortion of lower symmetry was looked for, except any that an order of spins or orbitals brings, so the crystal may be unstable against one.", "The hull is built from a list of measured and predicted phases of these elements, in the same method. Most of those were relaxed by a learned potential and then loosely by DFT, which in a few left the potential's cell as it was.", "In our tests the cohesive energies of 22 transition metals missed by 0.4 eV per atom on average, and a compound carries its elements' errors in proportion.", "The states at the Fermi level are averaged over about 0.1 eV.", "Our list of phases has no other structure of this formula, so none was compared."], "structure": {"cell": {"a": 3.939, "b": 4.164, "c": 4.326}, "sites": [["Mg", "1a", 0, 0, 0], ["Zr", "1g", 0, 0.5, 0.5], ["Zn", "1f", 0.5, 0.5, 0], ["Ga", "1d", 0.5, 0, 0.5]], "relaxed_in": "r²SCAN", "before_relaxation": {"source": "a calculated one from the Alexandria database", "space_group": "Pmmm", "cell": {"a": 3.948, "b": 4.205, "c": 4.362}, "sites": [["Mg", "1a", 0, 0, 0], ["Zr", "1g", 0, 0.5, 0.5], ["Zn", "1f", 0.5, 0.5, 0], ["Ga", "1d", 0.5, 0, 0.5]]}}, "values": {"formation_energy_eV_per_atom": -0.4, "energy_above_hull_meV_per_atom": 24, "cohesive_energy_eV_per_atom": 3.33, "band_gap_eV": 0.0, "states_at_fermi_level_per_eV_per_atom": 0.35, "unenhanced_sommerfeld_coefficient_mJ_per_K2_per_mol_of_atoms": 0.81, "density_g_per_cm3": 5.87, "volume_Å3_per_atom": 17.74, "magnetic_order": "none", "dimensions_of_bonding": 3, "is_polar": false, "nearest_neighbours_Å": {"Mg–Zn": 2.87, "Zr–Ga": 2.87}, "neighbours": {"Mg": "4 Zn at 2.87 Å, 4 Ga at 2.93 Å and 4 Zr at 3.00 Å [cuboctahedron]", "Zr": "4 Ga at 2.87 Å, 4 Zn at 2.93 Å and 4 Mg at 3.00 Å [cuboctahedron]", "Zn": "4 Mg at 2.87 Å, 4 Zr at 2.93 Å and 4 Ga at 3.00 Å [cuboctahedron]", "Ga": "4 Zr at 2.87 Å, 4 Mg at 2.93 Å and 4 Zn at 3.00 Å [cuboctahedron]"}, "shortest_distances_of_other_pairs_Å": {"Mg–Mg": 3.94, "Zr–Zr": 3.94, "Zn–Zn": 3.94, "Ga–Ga": 3.94}, "lowest_mixture_of_other_formulas": [{"formula": "ZrGa", "space_group": "I4_1/amd", "share_of_atoms": 0.5, "formation_energy_eV_per_atom": -0.724, "structure_is_from": "the Materials Project"}, {"formula": "MgZn2", "space_group": "P6_3/mmc", "share_of_atoms": 0.375, "formation_energy_eV_per_atom": -0.165, "structure_is_from": "the Materials Project"}, {"formula": "Mg", "share_of_atoms": 0.125}], "energy_above_that_mixture_meV_per_atom": 24}, "notes_on_the_results": {"notes": ["The formation energy is relative to hcp Mg, ω-Zr (lower in r²SCAN than its usual form), hcp Zn and α-Ga.", "No lower state came from starting with parallel or opposed spins."]}, "run_times": {"relaxation_and_ground_state": ["The learned potential PET-MAD, first guess at the structure, which DFT may not use (4 atoms): 13 s on 4 vCPUs (AMD EPYC).", "r²SCAN single point, 9 runs: from 6 s (4 atoms, 432 k-points, light settings) to 15 s (8 atoms, 216 k-points, spin-polarised, light settings) on 4 vCPUs (AMD EPYC), summing to 98 s.", "r²SCAN relaxation (4 atoms, 504 k-points, 6 steps): 14 s on 4 vCPUs (AMD EPYC).", "r²SCAN relaxation (4 atoms, 2,904 k-points, 5 steps): 15 s on 16 vCPUs (AMD EPYC).", "r²SCAN single point with band energies (4 atoms, 640 k-points, bands at 498 k-points): 12 s on 4 vCPUs (AMD EPYC).", "Together these used 13 vCPU-minutes."]}}